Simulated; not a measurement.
{"material": "amorphous BLaO₃ on GaSb", "family": "amorphous insulators on silicon, germanium and other cubic channels", "design": {"channel": "GaSb", "host": "La", "guest": "B", "share": 0.5, "nitrogen": 0}, "what": "one cell of amorphous BLaO₃", "formula": "La21B21O63", "method": "Quenched from the melt with the learned potential PET-MAD, which also gave the vibrations, and relaxed with its cell in r²SCAN (our DFT code). The gap with vibrations is from one snapshot, so its difference from the gap at rest is noisy. A gap is at Γ. It passes over one filled level for every 20 anions, and up to as many empty ones that are spread over fewer than ten atoms. The optical permittivity is from r²SCAN in VASP.", "check_against_measurements": {"summary": "This method failed its check, against internal photoemission from one group on 12 channels and photoemission from seven groups on silicon. Between channels, a change in the insulator's conduction edge over the channel's valence edge was 0.68 eV off (root mean square), where 0.5 was allowed and predicting no change gives 0.70. A change of insulator was 0.69 eV off for electrons, against 0.64, and 0.87 for holes, against 0.92. Without silica, both were about twice as far off as predicting no change. Against internal photoemission, the conduction edges of insulators other than silica lay 0.5 eV too low on silicon, on average, and 0.5 eV too high on germanium. Barriers for holes were 0.7 eV too high on average, and Al₂O₃'s and HfO₂'s on silicon 0.9 to 2.3 eV too high. Nine of the alloy channels weren't compared, SiGe among them. The channel's gap, which the barrier for electrons subtracts, is unchecked, as are the density, the permittivity and the bonds.", "properties": {}}, "caveats": ["By our own rule, a cell is partly crystallised if its cations' strongest Bragg peak is over half a perfect crystal's. Glassy ones have 0.15 to 0.4 of it, and some lie between.", "The hybrid's gaps of these glasses can miss those of real films by about 2 eV either way. Silica's is 9.9 eV against a measured 8.9 (Afanas'ev and Stesmans, 2000)."], "quench_ps": 13.8, "partly_crystallised": false, "density_g_cm3": 4.804, "optical_permittivity_zz": 3.324, "gap_ev": {"r2scan": 4.807, "hse06": 6.088, "dielectric_dependent_pbe0": 7.333, "dielectric_dependent_pbe0_with_vibrations": 6.719}, "cations": {"B": {"anions_around": 3.0, "median_bond_angstrom": 1.376}, "La": {"anions_around": 7.571, "median_bond_angstrom": 2.542}}, "largest_force_left_ev_angstrom": 0.027, "structure_from_learned_potential": {"lattice_angstrom": [[11.3, 0.0, 0.0], [0.0, 11.3, 0.0], [0.0, 0.0, 11.3]], "sites_fractional": [["O", 0.463, 0.0745, 0.87], ["O", 0.2012, 0.0583, 0.3373], ["O", 0.525, 0.8588, 0.2962], ["O", 0.6982, 0.8879, 0.4103], ["O", 0.8372, 0.9749, 0.919], ["O", 0.8406, 0.6241, 0.1797], ["La", 0.6337, 0.4606, 0.0598], ["La", 0.0653, 0.3376, 0.6804], ["La", 0.7707, 0.0597, 0.2742], ["O", 0.7018, 0.3922, 0.8321], ["B", 0.7928, 0.2609, 0.125], ["O", 0.0412, 0.4156, 0.2369], ["O", 0.6906, 0.2424, 0.1879], ["La", 0.0997, 0.7241, 0.2469], ["La", 0.8405, 0.085, 0.7241], ["O", 0.8001, 0.7093, 0.6315], ["B", 0.0964, 0.997, 0.317], ["La", 0.8947, 0.8386, 0.4962], ["O", 0.2068, 0.9865, 0.7363], ["O", 0.7443, 0.9073, 0.6627], ["B", 0.1004, 0.7346, 0.9923], ["B", 0.3625, 0.3784, 0.6693], ["B", 0.6345, 0.8253, 0.3301], ["O", 0.3255, 0.7231, 0.7079], ["O", 0.4145, 0.2039, 0.1544], ["O", 0.5075, 0.5615, 0.8745], ["B", 0.5335, 0.0356, 0.9598], ["O", 0.3513, 0.2532, 0.6765], ["O", 0.6508, 0.1508, 0.6575], ["O", 0.113, 0.2418, 0.0221], ["B", 0.6164, 0.5183, 0.3876], ["O", 0.5126, 0.7018, 0.6167], ["O", 0.4883, 0.9629, 0.0427], ["O", 0.5669, 0.1061, 0.3572], ["La", 0.4284, 0.6964, 0.2042], ["O", 0.8418, 0.0645, 0.4801], ["B", 0.9428, 0.5316, 0.8221], ["O", 0.1285, 0.641, 0.5482], ["O", 0.0388, 0.0888, 0.8094], ["B", 0.8872, 0.1776, 0.4786], ["O", 0.061, 0.5063, 0.8202], ["O", 0.7046, 0.7542, 0.8108], ["O", 0.7395, 0.9417, 0.0979], ["La", 0.3335, 0.6001, 0.5107], ["B", 0.7492, 0.7931, 0.7048], ["B", 0.4331, 0.7732, 0.6718], ["B", 0.8173, 0.3769, 0.8031], ["O", 0.3653, 0.0947, 0.5381], ["O", 0.9232, 0.2285, 0.5818], ["O", 0.5031, 0.5558, 0.3937], ["La", 0.2329, 0.9164, 0.5372], ["O", 0.0443, 0.4479, 0.4968], ["B", 0.8061, 0.7186, 0.2482], ["La", 0.8629, 0.4572, 0.3404], ["O", 0.8706, 0.4744, 0.7355], ["O", 0.863, 0.168, 0.0975], ["O", 0.3156, 0.2664, 0.9783], ["O", 0.416, 0.4729, 0.1714], ["O", 0.2676, 0.5754, 0.2829], ["O", 0.6955, 0.5101, 0.4794], ["O", 0.1897, 0.2164, 0.5489], ["O", 0.9716, 0.6277, 0.4119], ["La", 0.5433, 0.2478, 0.7915], ["B", 0.4178, 0.2592, 0.0469], ["O", 0.8809, 0.8062, 0.2784], ["O", 0.0794, 0.8938, 0.3824], ["O", 0.5181, 0.3055, 0.9994], ["O", 0.0197, 0.9565, 0.6441], ["La", 0.0177, 0.4308, 0.0437], ["O", 0.3267, 0.781, 0.4334], ["B", 0.2214, 0.1913, 0.0068], ["La", 0.5179, 0.291, 0.3129], ["O", 0.3101, 0.3727, 0.3281], ["La", 0.0154, 0.0435, 0.0261], ["O", 0.8903, 0.2875, 0.8282], ["O", 0.0187, 0.8063, 0.0491], ["O", 0.8228, 0.3772, 0.099], ["La", 0.267, 0.5914, 0.8532], ["La", 0.5712, 0.0025, 0.5465], ["O", 0.4034, 0.7175, 0.9688], ["O", 0.6842, 0.7249, 0.276], ["B", 0.3006, 0.1833, 0.5839], ["O", 0.0142, 0.0407, 0.2414], ["La", 0.1255, 0.2699, 0.349], ["O", 0.653, 0.4627, 0.2814], ["O", 0.2346, 0.0711, 0.0204], ["O", 0.2655, 0.4471, 0.6833], ["O", 0.8971, 0.2384, 0.3729], ["O", 0.2736, 0.83, 0.1789], ["B", 0.5061, 0.654, 0.9518], ["B", 0.0503, 0.5725, 0.4902], ["La", 0.6489, 0.5644, 0.6866], ["B", 0.088, 0.009, 0.7318], ["O", 0.474, 0.4194, 0.6569], ["B", 0.7444, 0.0009, 0.9937], ["La", 0.8034, 0.7573, 0.9944], ["O", 0.4426, 0.8925, 0.6849], ["O", 0.653, 0.0705, 0.9488], ["O", 0.1597, 0.77, 0.8938], ["La", 0.3277, 0.912, 0.8862], ["B", 0.3286, 0.4717, 0.257], ["O", 0.128, 0.6249, 0.0431], ["La", 0.3815, 0.0025, 0.2209], ["O", 0.8905, 0.5795, 0.9178], ["O", 0.5968, 0.6678, 0.0346]]}, "structure_after_r2scan": {"lattice_angstrom": [[11.29, 0.044, -0.056], [0.044, 11.341, 0.377], [-0.056, 0.377, 11.223]], "sites_fractional": [["O", 0.4327, 0.0788, 0.9105], ["O", 0.1824, 0.0763, 0.3437], ["O", 0.5309, 0.8287, 0.2949], ["O", 0.7081, 0.8705, 0.4009], ["O", 0.8121, 0.9706, 0.9092], ["O", 0.8699, 0.6194, 0.1898], ["La", 0.6107, 0.442, 0.0616], ["La", 0.081, 0.2897, 0.7228], ["La", 0.7711, 0.0606, 0.271], ["O", 0.6745, 0.3652, 0.7888], ["B", 0.7875, 0.2671, 0.1113], ["O", 0.0387, 0.4193, 0.2482], ["O", 0.6858, 0.2521, 0.1776], ["La", 0.0982, 0.7156, 0.2411], ["La", 0.8287, 0.076, 0.7068], ["O", 0.8002, 0.6998, 0.6253], ["B", 0.0936, 0.9937, 0.3241], ["La", 0.9096, 0.8319, 0.4996], ["O", 0.1982, 0.0081, 0.7552], ["O", 0.7518, 0.8963, 0.6525], ["B", 0.0937, 0.7286, 0.9842], ["B", 0.3595, 0.4133, 0.6597], ["B", 0.6466, 0.8088, 0.3214], ["O", 0.3124, 0.7657, 0.6794], ["O", 0.4172, 0.1935, 0.1678], ["O", 0.5188, 0.5515, 0.8661], ["B", 0.5144, 0.0229, 0.9854], ["O", 0.4127, 0.318, 0.6014], ["O", 0.6325, 0.1257, 0.6621], ["O", 0.0875, 0.2427, 0.9756], ["B", 0.6185, 0.5188, 0.3924], ["O", 0.5145, 0.7548, 0.6223], ["O", 0.4791, 0.9329, 0.0612], ["O", 0.5785, 0.0848, 0.3461], ["La", 0.4391, 0.6988, 0.1693], ["O", 0.8487, 0.0579, 0.4774], ["B", 0.9312, 0.5261, 0.8216], ["O", 0.1694, 0.599, 0.5765], ["O", 0.0149, 0.0753, 0.8124], ["B", 0.9095, 0.1638, 0.4711], ["O", 0.0446, 0.4838, 0.8103], ["O", 0.7084, 0.7415, 0.8052], ["O", 0.7494, 0.9346, 0.1037], ["La", 0.3591, 0.6767, 0.4833], ["B", 0.7539, 0.7816, 0.6979], ["B", 0.4253, 0.8138, 0.6781], ["B", 0.7944, 0.3677, 0.7755], ["O", 0.4046, 0.144, 0.4971], ["O", 0.9868, 0.1872, 0.5608], ["O", 0.5179, 0.5849, 0.3932], ["La", 0.232, 0.9824, 0.5514], ["O", 0.0535, 0.4292, 0.5237], ["B", 0.8268, 0.712, 0.2504], ["La", 0.869, 0.4613, 0.3649], ["O", 0.8378, 0.4843, 0.7532], ["O", 0.8579, 0.1721, 0.0955], ["O", 0.2872, 0.2714, 0.013], ["O", 0.424, 0.4746, 0.181], ["O", 0.2836, 0.5844, 0.2905], ["O", 0.695, 0.5044, 0.4898], ["O", 0.2277, 0.2167, 0.5752], ["O", 0.0076, 0.6203, 0.4364], ["La", 0.5247, 0.2212, 0.7888], ["B", 0.4012, 0.2521, 0.0583], ["O", 0.9003, 0.7927, 0.2915], ["O", 0.1006, 0.8891, 0.3971], ["O", 0.4918, 0.3, 0.9916], ["O", 0.0257, 0.938, 0.6577], ["La", 0.0186, 0.436, 0.0497], ["O", 0.3715, 0.8921, 0.4519], ["B", 0.1961, 0.192, 0.0074], ["La", 0.516, 0.2748, 0.3286], ["O", 0.3163, 0.3753, 0.3396], ["La", 0.9954, 0.0383, 0.0284], ["O", 0.8696, 0.2758, 0.7775], ["O", 0.016, 0.8044, 0.0389], ["O", 0.8137, 0.3792, 0.0634], ["La", 0.2435, 0.5984, 0.7903], ["La", 0.5693, 0.9745, 0.5364], ["O", 0.4011, 0.7075, 0.9379], ["O", 0.7039, 0.7198, 0.26], ["B", 0.346, 0.2247, 0.5572], ["O", 0.0056, 0.0171, 0.2433], ["La", 0.1285, 0.2846, 0.3817], ["O", 0.6514, 0.4541, 0.296], ["O", 0.2076, 0.0719, 0.0311], ["O", 0.2754, 0.3885, 0.7422], ["O", 0.8938, 0.2438, 0.3747], ["O", 0.2757, 0.8236, 0.1856], ["B", 0.5055, 0.6451, 0.933], ["B", 0.0788, 0.5498, 0.5153], ["La", 0.633, 0.5714, 0.6814], ["B", 0.0773, 0.0005, 0.7442], ["O", 0.4079, 0.5212, 0.6398], ["B", 0.7308, 0.9916, 0.9949], ["La", 0.7985, 0.7483, 0.9905], ["O", 0.4371, 0.925, 0.7145], ["O", 0.6311, 0.0606, 0.9644], ["O", 0.1483, 0.7634, 0.8805], ["La", 0.3098, 0.9082, 0.9071], ["B", 0.339, 0.4771, 0.2697], ["O", 0.1242, 0.6221, 0.0459], ["La", 0.3791, 0.9902, 0.2503], ["O", 0.9045, 0.5898, 0.9157], ["O", 0.5929, 0.6594, 0.0221]]}, "run_times": ["r²SCAN and HSE06 on the channel's crystal in our DFT code (8 atoms): 64 s on 16 vCPUs (AMD EPYC).", "melt, quench and vibrations of the glass with PET-MAD, 6 runs (105 atoms): 2,543 to 3,599 s each on 4 vCPUs (AMD EPYC).", "r²SCAN relaxation of the glass in our DFT code, 6 runs (105 atoms): 509 to 1,582 s each on 16 vCPUs (AMD EPYC, Intel Xeon).", "levels of the glass in our DFT code, once with HSE06 and twice with dielectric-dependent PBE0, 6 runs (105 atoms): 310 to 677 s each on 16 vCPUs (AMD EPYC, Intel Xeon).", "melt and quench of the insulator on the channel with PET-MAD, 10 runs (260 atoms): 975 to 1,771 s each on 16 vCPUs (AMD EPYC).", "r²SCAN relaxation of the stack in our DFT code, 10 runs (260 atoms): 369 to 1,044 s each on 16 vCPUs (AMD EPYC, Intel Xeon)."]}